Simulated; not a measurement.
{"formula": "NaF", "space_group": "Fm-3m", "property": "the gap and the moments in a hybrid functional", "method": {"name": "a hybrid functional, starting from the crystal as relaxed in r²SCAN", "program": "dft", "settings": {"hybrid": "r2SCAN0"}, "run_in": "r²SCAN0", "as_run": ["The DFT code calculated the crystal as relaxed in r²SCAN, with no atom moved, in r²SCAN0, which has 25% exact exchange at every range, with the rest of exchange and correlation from r²SCAN."], "in_general": "Bands and any moments are made self-consistent in the hybrid from the ground state's magnetic order, with atoms held and without spin–orbit coupling. The less a crystal screens, the more exact exchange it needs. In our tests against 125 nonmagnetic solids' measured gaps, HSE06 was mostly nearer where PBE0 gave under 5 eV, which averaged 0.5 too wide. PBE0 was nearer above. Beyond 6.5 eV both fell short. The DFT code gives the levels and the moments, and our own scripts find the band edges among them."}, "notes": ["The DFT code calculated the crystal as relaxed in r²SCAN, with no atom moved, in r²SCAN0, which has 25% exact exchange at every range, with the rest of exchange and correlation from r²SCAN."], "structure": {"cell": {"a": 4.594}, "sites": [["Na", "4a", 0, 0, 0], ["F", "4b", 0.5, 0.5, 0.5]], "relaxed_in": "r²SCAN", "starting_structure": "a measured one from the Crystallography Open Database"}, "values": {"band_gap_by_r²SCAN0_in_eV": 9.92}, "notes_on_the_results": {"notes": ["Band gap (r²SCAN0): 9.92 eV, direct, at Γ. r²SCAN's own gap is 7.28 eV, and direct."]}, "run_times": {"this_calculation": ["r²SCAN0 single point (2 atoms, 6×6×6 k-mesh): 2 s on 16 vCPUs (Intel Xeon)."]}}